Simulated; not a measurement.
{"formula": "Rb6I2BrCl3", "space_group": "C2/m", "property": "refractive index and optical absorption", "method": {"name": "r²SCAN+rVV10 by independent particles, moved to HSE06's gap, without excitons, local fields, phonons or spin–orbit coupling", "program": "dft", "known_error": "In our tests on 54 crystals with direct gaps over 1.2 eV, it missed the refractive index measured below the gap by 3% on average, while Abbe numbers were about a quarter too high, and absorption near the edge was often only half the measured."}, "notes": ["If p, d or f levels of I form a band edge, spin–orbit coupling mixes them, which can brighten a weak or forbidden transition, though not one that parity forbids, and can shrink the spread between polarisations.", "The onsets rest on HSE06's gap, which is too narrow in such halides, and leave out excitons, which lower a real edge and so take back part of that error. In our tests on five, that gap lay from 1.5 eV under the measured edge of absorption to 0.3 above it.", "The remaining notes are on the crystal's structure and ground state.", "The gap of a halide in r²SCAN+rVV10 is typically 25 to 35% too narrow, by our tests.", "With spin–orbit coupling a gap in r²SCAN+rVV10 is usually too narrow, so it needn't be nearer the real one than the gap without."], "caution": "Some of these results are doubtful; see the notes after them.", "values": {"refractive_index_at_long_wavelengths": 1.62, "electronic_permittivity": 2.63, "refractive_index_at_589_nm": 1.65, "birefringence_at_long_wavelengths": 0.005, "birefringence_at_589_nm": 0.006, "abbe_number": 35, "onset_of_direct_absorption_at_1_per_μm_eV": 5.08, "onset_above_band_gap_eV": 0.15, "onset_of_direct_absorption_at_10_per_μm_eV": 6.19, "direct_absorption_at_589_nm_per_μm": 0, "efficiency_of_an_ideal_solar_cell_0.5_μm_thick_by_direct_absorption_percent": 0.0}, "structure": {"cell": {"a": 21.12, "b": 4.835, "c": 9.699, "beta": 103.49}, "sites": [["Rb", "4i", 0.1592, 0, 0.6016], ["Rb", "4i", 0.1688, 0, 0.0646], ["Rb", "4i", 0.4934, 0, 0.253], ["I", "4i", 0.3333, 0, 0.6663], ["Br", "2a", 0, 0, 0], ["Cl", "2c", 0, 0, 0.5], ["Cl", "4i", 0.3325, 0, 0.1641]], "relaxed_in": "r²SCAN+rVV10", "starting_structure": "a calculated one from the Alexandria database"}, "ground_state": {"method": "r²SCAN+rVV10", "program": "dft", "energy_above_hull_meV_per_atom": 17, "magnetic_order": "none"}, "notes_on_the_results": {"notes": ["Every transition is moved up by 0.58 eV, which makes the least direct gap 4.93 eV, as in HSE06. That is also its band gap.", "The transition across r²SCAN+rVV10's least direct gap, at Γ, is weak: its Kane energy 2|p|²/m is 0.95 eV, as a mean over polarisations. The first transition at that point whose mean Kane energy is 1 eV or more lies 0.12 eV higher.", "Some polarisation reaches 1 per μm at 4.97 eV, and at 5.37 eV all of them do, a spread of 0.40 eV. The first polarisation lies along b and the last at 34° from c, 90° apart.", "Up to 12 eV, the mean ε₂, smoothed by 0.1 eV, has peaks of 3.4 at 7.6 eV, 3.8 at 9.5 eV and 2.7 at 10.5 eV.", "Spin–orbit coupling, which is left out, narrows the least direct gap by 0.26 eV, and may move the onsets by as much."]}, "run_times": {"this_property": ["HSE06 single point with band energies (12 atoms, 15 k-points, bands at 5 k-points): 28 s on 16 vCPUs (Intel Xeon).", "r²SCAN+rVV10 single point with independent-particle optics (12 atoms, 36 k-points, 139 bands, k·p interpolation between the k-points): 88 s on 4 vCPUs (Intel Xeon).", "r²SCAN+rVV10 single point with independent-particle optics (12 atoms, 36 k-points, 1 k-point for the optics, 37 empty bands): 51 s on 4 vCPUs (Intel Xeon).", "Together these used 17 vCPU-minutes."]}}